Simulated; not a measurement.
{"formula": "MgF2", "space_group": "P4_2/mnm", "property": "Seebeck coefficient against doping and temperature", "of": {"carriers": "electrons"}, "method": {"name": "Boltzmann equation at a constant relaxation time, on HSE06's bands with spin–orbit coupling, as our own script fitted them to its levels and r²SCAN's", "program": "The DFT code and BoltzTraP2 26.3.1", "known_error": "In our only tests with gaps over 1 eV in r²SCAN, on three oxides and TiCoSb, whose gaps reach 2.2 eV, it fell short of all 14 measured coefficients, typically by a third."}, "notes": ["BoltzTraP2 interpolated the bands from 104 k-points that symmetry leaves distinct, and misses further points near the edges by about 1 meV.", "Each mass is that of one parabolic band with as many electrons and the same conductivity or Seebeck coefficient.", "The values without an axis are for grains of all orientations side by side.", "While one sign of carrier conducts, the coefficient depends on how the relaxation time changes with energy, and not on its length. The second set of values has scattering in proportion to the density of states, which in doped crystals missed measurements by more, nearly always falling short, and sometimes had the wrong sign.", "The highest power factor is sought among the dopings of 10¹⁷ to 10²¹ per cm³ that give the coefficient the carriers' own sign, and leave the Fermi level within 0.5 eV of the gap.", "Doping only moves the Fermi level in the static crystal's bands, which is crude at 10²¹ per cm³. Phonon drag and polarons are left out, and whether the crystal can be so doped or so heated isn't calculated.", "The remaining notes are on the crystal's structure and ground state.", "The gap of a halide in r²SCAN is typically 25 to 35% too narrow, by our tests."], "caution": "Some of these results are doubtful; see the notes after them.", "structure": {"cell": {"a": 4.622, "c": 3.047}, "sites": [["Mg", "2a", 0, 0, 0], ["F", "4f", 0.3029, 0.3029, 0]], "relaxed_in": "r²SCAN", "starting_structure": "a measured one from the Crystallography Open Database"}, "values": {"net_doping_per_cm3": [1e+18, 1e+19, 1e+20, 1e+21], "seebeck_coefficient_microvolt_per_K": {"300 K": [-413, -221, -72, null], "600 K": [-502, -306, -130, null], "900 K": [-555, -358, -173, null]}, "seebeck_coefficient_with_scattering_by_density_of_states_microvolt_per_K": {"300 K": [-364, -179, -49, null], "600 K": [-456, -262, -96, null], "900 K": [-508, -312, -133, null]}, "seebeck_coefficient_by_axis_microvolt_per_K": {"a": {"300 K": [-412, -221, -72, null], "600 K": [-502, -306, -130, null], "900 K": [-555, -358, -173, null]}, "c": {"300 K": [-413, -221, -72, null], "600 K": [-502, -306, -130, null], "900 K": [-555, -358, -173, null]}}, "conductivity_over_relaxation_time_1e18_per_ohm_m_s": {"300 K": [0.052, 0.52, 5.1, null], "600 K": [0.052, 0.52, 5.1, null], "900 K": [0.051, 0.51, 5.0, null]}, "conductivity_over_relaxation_time_by_axis_1e18_per_ohm_m_s": {"a": {"300 K": [0.052, 0.51, 5.0, null], "600 K": [0.051, 0.51, 5.0, null], "900 K": [0.05, 0.5, 4.9, null]}, "c": {"300 K": [0.054, 0.54, 5.3, null], "600 K": [0.053, 0.53, 5.3, null], "900 K": [0.053, 0.53, 5.2, null]}}, "fermi_level_above_the_conduction_band_bottom_eV": {"300 K": [-0.06, 0.01, 0.14, null], "600 K": [-0.17, -0.05, 0.13, null], "900 K": [-0.31, -0.12, 0.1, null]}, "conductivity_mass_in_electron_masses": {"300 K": [0.54, 0.54, 0.55, null], "600 K": [0.55, 0.55, 0.55, null], "900 K": [0.55, 0.55, 0.56, null]}, "seebeck_mass_in_electron_masses": {"300 K": [0.53, 0.53, 0.54, null], "600 K": [0.54, 0.54, 0.54, null], "900 K": [0.54, 0.54, 0.54, null]}, "highest_power_factor_over_relaxation_time_1e10_W_per_m_K2_s": {"300 K": 3.1, "600 K": 8.6, "900 K": 16}, "doping_at_that_power_factor_per_cm3": {"300 K": 4e+19, "600 K": 1e+20, "900 K": 2e+20}, "seebeck_coefficient_at_that_power_factor_microvolt_per_K": {"300 K": -129, "600 K": -132, "900 K": -133}, "gap_of_these_bands_eV": 9.47}, "ground_state": {"method": "r²SCAN", "program": "dft", "energy_above_hull_meV_per_atom": 0, "magnetic_order": "none"}, "notes_on_the_results": {"notes": ["The bands are r²SCAN's, corrected by a fit to HSE06's own levels at 68 k-points. Near the edges the fit misses a point that is left out of it by about 1 meV, on average.", "The bands have a gap of 9.47 eV, against a gap of 8.07 eV in r²SCAN with spin–orbit coupling.", "Within 0.3 eV of their bottom, the conduction bands have minima at Γ (one valley).", "A null Seebeck coefficient at one doping is where the Fermi level would lie over 0.5 eV beyond the gap, which wasn't calculated."]}, "run_times": {"this_property": ["r²SCAN+SOC single point with band energies, 4 runs (6 atoms, 128 k-points): from 11 s (bands at 20 k-points) to 23 s (bands at 70 k-points) on 4 vCPUs (AMD EPYC), summing to 62 s.", "Gaussian-process model of a hybrid's correction to the bands, 3 runs: 1 to 2 s each on 4 vCPUs (AMD EPYC), summing to 4 s.", "HSE06+SOC single point with band energies, 2 runs (6 atoms, 108 k-points, light settings): 4.5 min (bands at 28 k-points) and 5.2 min (bands at 20 k-points) on 16 vCPUs.", "BoltzTraP2, band interpolation and Boltzmann transport (6 atoms, 7 bands, 104 irreducible k-points): 7 s on 4 vCPUs (AMD EPYC).", "BoltzTraP2, band interpolation and search for valleys (6 atoms, 7 bands, 104 irreducible k-points): 4 s on 4 vCPUs (AMD EPYC).", "Together these used 2.7 vCPU-hours."]}}